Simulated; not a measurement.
{"material": "amorphous Sb₃₄Ga₁₉Te₄₇", "family": "selector and phase-change alloys", "design": {"base": "Te", "second": "Sb", "second_percent": 34, "third": "Ga", "third_percent": 19, "fourth": null, "fourth_percent": 0}, "nominal_atomic_percent": {"Ga": 19.0, "Sb": 34.0, "Te": 47.0}, "method": "One cell of this glass, which learned potentials quenched from the melt and DFT then relaxed. One cell's values scatter about the glass's. The melts were cooled under a load, which was chosen to bring six trial glasses near their measured densities. So fast a quench leaves more disorder than a real glass has, and the composition may really crystallise or unmix. VASP then calculated the cells in r²SCAN+rVV10 at one k-point, without spin. A cell counts as relaxed if no force is over 0.15 eV/Å. A learned potential proposes how the ions follow a strain or a field, and directions in which it slides are pinned. That can leave one cell's modulus a fifth too high. The moduli are Voigt's averages, an upper bound. Neighbours are counted within 0.4 Å of the sum of their covalent radii but not across four-membered rings, and their means are over the atoms. The mean bond length averages each kind of bond's median. The formation energy is from the elements' crystals and molecules, whose runs had their own cutoff and k-meshes, with no correction. The electrons' responses are plain r²SCAN's. The spectrum is of independent electrons on a finer mesh, with the empty bands raised by HSE06's shift. Tauc's line is fitted where α is 100,000 to 400,000 per cm. The index is at 1550 nm, from that spectrum alone. The index leaves out the defects' absorption, below the Tauc gap or under 0.25 eV in r²SCAN. A nearly gapless cell's index can be a fifth from the others'.", "check_against_measurements": {"summary": "Against measurements on chalcogenide films and glasses, this method's mean error, and its root-mean-square error in a change, were: density 3% low and 4% (32 cases, and 1 with no value); Young's modulus 14% low and 20% (32 cases); index 7% high and 11% (18 cases); dielectric constant κ 4% high and 24% (8 cases, and 2 with no value); Tauc gap 22% low and 29% (27 cases). Over amorphous materials of all sorts, they were 1% high and 2% for 50 bond lengths, and 1% high and 13% for 53 coordination numbers. Between like materials the Tauc gap did no better than predicting no change. There were too few cases to judge dielectric constant κ. No formation energy or thermal conductivity was compared.", "properties": {"density": {"bar": "met", "least_change_taken_as_resolved": "10%"}, "Young's modulus": {"bar": "missed, with an error in a change of 20%, against a bar of 13% and 44% for predicting no change", "least_change_taken_as_resolved": "22%"}, "refractive index": {"bar": "missed, with an error in a change of 11%, against a bar of 3.5% and 22% for predicting no change", "least_change_taken_as_resolved": "13%"}, "mean bond length": {"bar": "missed, with an error in a change of 2.7% among films, against a bar of 2% and 22% for predicting no change", "least_change_taken_as_resolved": "4%"}, "mean coordination number": {"bar": "missed, with an error in a change of 13% (15% among films), against a bar of 10% and 69% for predicting no change", "least_change_taken_as_resolved": "17%"}}, "failed": {"Tauc gap, between like materials": "an error in a change of 29%, against a bar of 9% and 24% for predicting no change"}}, "atoms_in_the_cell": {"Ga": 19, "Sb": 35, "Te": 48}, "density_g_per_cm3": 5.728, "youngs_modulus_gpa": 28.114, "mean_coordination": 2.961, "mean_bond_length_angstrom": 2.778, "formation_energy_ev_per_atom": -0.103, "refractive_index": 4.609, "tauc_gap_ev": 0.631, "bulk_modulus_gpa": 22.569, "shear_modulus_gpa": 10.877, "hse06_gap_between_levels_at_gamma_ev": 0.869, "failures": ["It gave no response to a field. The electrons didn't reach self-consistency."], "structure_from_the_learned_potential": {"cubic_cell_side_angstrom": 14.942, "positions_angstrom": {"Ga": [[12.966, 3.735, 4.502], [9.188, 10.531, 0.677], [9.121, 1.486, 8.775], [4.365, 14.88, 11.181], [8.811, 4.79, 5.445], [6.108, 3.742, 8.533], [13.062, 2.166, 12.526], [6.985, 5.307, 12.87], [14.921, 4.634, 11.528], [0.805, 3.498, 2.289], [4.328, 2.191, 14.813], [0.119, 4.367, 7.801], [2.815, 0.093, 2.139], [2.227, 11.715, 10.981], [9.989, 13.647, 6.158], [0.799, 0.874, 9.626], [11.042, 2.325, 4.976], [6.584, 7.321, 9.604], [2.499, 2.835, 4.869]], "Sb": [[9.755, 10.056, 10.38], [13.773, 12.509, 2.481], [9.98, 6.506, 1.843], [13.66, 10.005, 6.917], [3.932, 8.541, 11.742], [8.289, 11.186, 8.111], [3.62, 3.721, 9.557], [13.514, 11.311, 14.78], [13.3, 0.071, 1.093], [0.033, 6.94, 4.244], [4.347, 7.595, 0.74], [7.384, 0.332, 1.474], [14.192, 13.842, 13.559], [2.621, 9.294, 3.63], [10.504, 14.378, 0.939], [4.979, 11.655, 5.852], [13.577, 12.909, 7.44], [13.267, 8.83, 9.633], [4.65, 11.254, 2.982], [5.628, 3.962, 1.394], [10.33, 12.031, 2.57], [11.191, 5.179, 13.321], [11.159, 9.951, 13.909], [1.516, 8.06, 1.205], [4.824, 7.495, 4.204], [2.497, 12.164, 7.267], [6.541, 2.111, 3.586], [1.535, 10.509, 14.536], [4.642, 8.918, 6.746], [7.809, 8.264, 1.027], [7.769, 0.394, 12.705], [12.26, 8.231, 1.046], [9.799, 13.312, 13.296], [7.597, 12.913, 3.075], [13.202, 7.243, 13.434]], "Te": [[3.29, 0.753, 8.84], [0.056, 1.973, 4.322], [6.602, 13.569, 10.88], [6.871, 9.437, 3.627], [7.472, 12.001, 14.358], [10.726, 7.656, 9.26], [4.833, 14.532, 0.445], [7.454, 8.463, 7.368], [12.213, 11.409, 10.279], [6.838, 9.126, 11.586], [12.139, 14.8, 11.871], [9.425, 2.146, 11.303], [11.79, 14.816, 4.698], [0.939, 9.55, 11.862], [3.821, 0.627, 4.489], [0.204, 13.192, 9.881], [4.51, 10.132, 14.451], [7.736, 5.057, 10.257], [6.32, 5.019, 6.218], [0.504, 5.608, 13.868], [0.776, 2.128, 11.992], [13.65, 5.166, 2.298], [1.724, 12.615, 2.069], [9.968, 7.032, 4.622], [2.936, 4.776, 3.084], [0.535, 6.216, 9.608], [10.206, 11.017, 6.064], [7.957, 3.684, 14.621], [1.661, 1.802, 0.465], [0.651, 13.338, 5.551], [9.216, 3.237, 3.265], [10.273, 14.12, 8.689], [4.41, 5.91, 13.328], [1.424, 9.529, 7.558], [13.928, 2.049, 8.188], [13.385, 9.226, 3.967], [7.597, 14.383, 5.448], [4.391, 10.844, 9.82], [4.03, 6.815, 9.369], [12.236, 3.024, 14.869], [2.694, 13.567, 12.727], [2.6, 4.476, 6.889], [6.658, 1.278, 8.144], [8.603, 7.458, 13.055], [4.894, 2.329, 12.225], [10.322, 3.443, 7.294], [12.335, 4.156, 10.915], [13.316, 5.685, 6.298]]}}, "structure_relaxed_by_dft": {"cubic_cell_side_angstrom": 15.029, "positions_angstrom": {"Ga": [[13.047, 3.752, 4.512], [9.092, 10.642, 0.577], [9.44, 1.496, 8.882], [4.227, 0.154, 11.233], [8.875, 4.697, 5.463], [6.124, 3.805, 8.842], [13.196, 2.143, 12.637], [7.01, 5.377, 13.002], [14.993, 4.685, 11.606], [0.784, 3.545, 2.25], [4.284, 2.183, 14.953], [0.117, 4.358, 7.846], [2.787, 15.009, 2.133], [2.17, 11.872, 11.081], [10.026, 13.635, 6.261], [0.739, 0.865, 9.733], [11.166, 2.275, 5.067], [6.602, 7.355, 9.757], [2.494, 2.828, 4.85]], "Sb": [[9.975, 9.966, 10.46], [13.721, 12.454, 2.431], [9.842, 6.494, 1.827], [13.623, 10.332, 6.791], [3.965, 8.733, 11.829], [8.362, 11.042, 8.229], [3.583, 3.808, 9.667], [13.597, 11.29, 14.773], [13.278, 0.01, 1.134], [0.021, 6.975, 4.283], [4.449, 7.611, 0.751], [7.363, 0.361, 1.506], [14.358, 13.894, 13.747], [2.616, 9.275, 3.711], [10.492, 14.481, 0.748], [5.044, 11.71, 5.897], [13.711, 13.401, 7.164], [13.475, 8.877, 9.449], [4.646, 11.266, 3.056], [5.649, 3.981, 1.384], [10.273, 12.182, 2.428], [11.235, 5.177, 13.423], [11.107, 9.997, 13.988], [1.566, 8.103, 1.239], [4.86, 7.534, 4.343], [2.58, 12.252, 7.38], [6.517, 2.132, 3.6], [1.597, 10.587, 14.729], [4.72, 9.004, 6.85], [7.727, 8.353, 1.012], [7.904, 0.423, 12.762], [12.135, 8.228, 1.037], [9.878, 13.314, 13.154], [7.589, 13.022, 3.134], [13.207, 7.27, 13.558]], "Te": [[3.224, 0.851, 8.87], [0.041, 1.979, 4.288], [6.64, 14.212, 10.415], [6.889, 9.436, 3.617], [7.471, 12.168, 14.205], [10.97, 7.576, 9.309], [4.846, 14.583, 0.477], [7.497, 8.401, 7.444], [12.357, 11.434, 10.181], [6.991, 9.142, 11.72], [12.404, 14.817, 11.943], [9.543, 2.21, 11.408], [11.895, 14.782, 4.823], [1.026, 9.62, 11.968], [3.864, 0.606, 4.449], [0.215, 13.261, 9.79], [4.575, 10.217, 14.615], [7.83, 5.121, 10.392], [6.388, 4.697, 6.356], [0.478, 5.673, 13.948], [0.809, 2.183, 12.048], [13.701, 5.25, 2.326], [1.659, 12.581, 2.204], [9.884, 7.006, 4.626], [2.903, 4.8, 3.087], [0.549, 6.217, 9.642], [10.188, 11.007, 6.085], [7.964, 3.644, 14.686], [1.641, 1.746, 0.492], [0.909, 13.617, 5.546], [9.312, 3.122, 3.32], [10.44, 14.151, 8.782], [4.42, 5.994, 13.391], [1.287, 9.721, 7.497], [13.974, 2.041, 8.263], [13.399, 9.293, 4.029], [7.671, 14.457, 5.533], [4.4, 11.093, 9.946], [4.04, 6.88, 9.507], [12.322, 2.997, 14.968], [2.859, 13.666, 12.834], [2.601, 4.441, 6.921], [6.843, 1.235, 8.404], [8.736, 7.431, 13.151], [4.948, 2.402, 12.362], [10.448, 3.485, 7.37], [12.409, 4.123, 11.038], [13.397, 5.684, 6.337]]}}, "run_times": ["melt and quench on a learned NEP in LAMMPS, and an anneal on PET-MAD-S 1.6, 6 runs (98 to 102 atoms): 1,170 to 1,525 s each on 4 vCPUs (AMD EPYC).", "r²SCAN+rVV10 relaxation in VASP, 6 runs (98 to 102 atoms): 508 to 2,752 s each on 16 vCPUs (AMD EPYC, Intel Xeon).", "r²SCAN response to a field in VASP, 2 runs (98 to 102 atoms): 6,618 to 11,817 s each on 16 vCPUs (AMD EPYC, Intel Xeon).", "r²SCAN+rVV10 elastic constants in VASP, 6 runs (98 to 102 atoms): 1,308 to 1,685 s each on 16 vCPUs (AMD EPYC).", "HSE06 levels in VASP, 4 runs (98 to 102 atoms): 156 to 286 s each on 16 vCPUs (AMD EPYC, Intel Xeon).", "r²SCAN optical spectrum in VASP, 4 runs (98 to 102 atoms): 421 to 929 s each on 16 vCPUs (AMD EPYC, Intel Xeon).", "r²SCAN response to a field in VASP, with no result, 2 runs: 120 to 10,748 s each on 16 vCPUs (AMD EPYC, Intel Xeon).", "r²SCAN+rVV10 force constants in VASP (102 atoms): 1,179 s on 16 vCPUs (AMD EPYC)."]}